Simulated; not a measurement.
{"formula": "Ni2P", "space_group": "P-62m", "property": "relaxed structure and ground state", "method": {"name": "OFR2", "program": "VASP 6.6.1", "in_general": "The crystal is relaxed with density functional theory in VASP, a plane-wave PAW code, using OFR2, a meta-GGA functional that takes the density's Laplacian in place of the orbitals' kinetic energy, with spin. DFT starts from a learned potential's guess (PET-MAD or PET-OMat) where that lies near the starting structure, and from the starting structure too where the guess goes far. A few collinear magnetic orders are tried wherever a moment survives, and the relaxation keeps the starting symmetry unless such an order lowers it. All this is at 0 K, for perfectly ordered crystals, without zero-point energy, spin–orbit coupling, a Hubbard U or long-range dispersion forces. VASP gives the energies, forces and stresses, and our own optimiser moves the atoms and the cell, with the stress corrected for the finite cutoff. In our tests 14 of 17 magnets with up to four atoms gave a result, for 4 to 38 core-hours each, and most larger ones hadn't after three hours on 16 CPUs. Its stress missed its energy's slope by enough to move the volumes of elemental H, Mn and Fe by 4 to 5%, and its forces on Zr were noisy by up to 0.08 eV/Å. Two elements that it doesn't take here converged in it to energies that seem too low by over 0.1 eV per atom, and a compound could do the same.", "caveats": ["In our tests this functional took one or more elements, which it isn't run on, to energies that seem too low by over 0.1 eV per atom. A compound could do the same."]}, "values": {"volume_Å3_per_atom": 10.88, "density_g_per_cm3": 7.55, "formation_energy_eV_per_atom": -0.464, "band_gap_eV": 0.0, "magnetic_order": "none"}, "structure": {"cell": {"a": 5.816, "c": 3.341}, "sites": [["Ni", "3f", 0.3985, 0, 0], ["Ni", "3g", 0.74, 0, 0.5], ["P", "1a", 0, 0, 0], ["P", "2d", "1/3", "2/3", 0.5]], "relaxed_in": "OFR2", "starting_structure": "a measured one from the Crystallography Open Database", "before_relaxation": {"space_group": "P-62m", "cell": {"a": 5.859, "c": 3.382}, "sites": [["Ni", "3f", 0.4043, 0, 0], ["Ni", "3g", 0.7425, 0, 0.5], ["P", "1a", 0, 0, 0], ["P", "2d", "1/3", "2/3", 0.5]]}}, "measured": ["Measured at an unlisted temperature: a = 5.859 Å and c = 3.382 Å (Arkiv foer Kemi 23, 335, 1965; COD 1537576). The relaxed volume is 2.7% smaller. In the measured cell, the relaxed fractional coordinates put every atom within 0.04 Å of its measured place."], "notes_on_the_results": {"notes": ["Relaxed Ni₂P: space group P-62m, 9 atoms in the primitive cell, 10.88 Å³ per atom, 7.55 g/cm³", "Neighbours: Ni1 has 5 P (1 at 2.32 and 4 at 2.44 Å) and 6 Ni (2 at 2.60 and 4 at 2.64 Å). Ni2 has 4 P (2 at 2.18 and 2 at 2.25 Å) and 8 Ni (2 at 2.60, 2 at 2.62 and 4 at 2.64 Å) [NiP₄ tetrahedron, angles 96 to 115°]. P1 has 9 Ni (6 at 2.25 and 3 at 2.32 Å) [PNi₉ tricapped trigonal prism]. P2 has 9 Ni (3 at 2.18 and 6 at 2.44 Å) [PNi₉ tricapped trigonal prism].", "Formation energy: −0.464 eV per atom, from ferromagnetic fcc Ni (space group Fm-3m) and black P (space group Cmce; measured enthalpies usually start from red P or else from white P, which lies higher).", "Magnetism: no moments. No lower state came from starting with parallel or opposed spins.", "Band gap (OFR2): none, so it is a metal. The density of states at the Fermi level, averaged over about 0.1 eV, is 0.69 per eV per atom."]}, "run_times": {"this_calculation": ["VASP, OFR2 single point, 7 runs (9 atoms): from 2.3 min (360 k-points, light settings) to 6.8 min (360 k-points, spin-polarised, light settings) on 4 vCPUs, summing to 34 min.", "VASP, OFR2 single point, 4 runs (spin-polarised, light settings): from 2.3 min (9 atoms, 360 k-points) to 6.7 min (18 atoms, 180 k-points) on 16 vCPUs, summing to 17 min.", "The learned potential PET-OMat, finite-difference Hessian to precondition DFT's relaxation, 2 runs (9 atoms): 9 to 10 s each on 4 vCPUs (AMD EPYC).", "VASP, OFR2 relaxation, 2 runs (9 atoms, 3 steps): 3.2 min (225 k-points) and 4.2 min (588 k-points) on 16 vCPUs.", "VASP, OFR2 single point with band energies (9 atoms, 588 k-points, bands at 120 k-points): 4.0 min on 16 vCPUs (AMD EPYC).", "Together these used 9.8 vCPU-hours."]}}